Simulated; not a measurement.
{"formula": "Sr2MnGaO5", "space_group": "Ima2", "property": "magnetic ground state among collinear orders", "method": {"name": "r²SCAN+U (U = 1.7 eV on Mn)", "program": "dft", "known_error": "On oxides and halides with a U in our tests, it told rightly whether a magnet has a net moment or is an antiferromagnet in 158 of 184, missed measured ordered moments by 0.3 μB on average, and gave an order to 10 of 11 that really have none. Its competing phases and elements may have used any of our builds. Put on one zero, their energies agreed within 0.13 meV per atom in nine of ten, but about one magnetic run in fifty ended in another state."}, "notes": ["The moments are spins alone, and a site's is that within a sphere whose radius is about 0.4 of its atom's shortest bond.", "A label such as O3 counts that element's sites, in the structure's order.", "In our tests on oxides, the gap in r²SCAN with a U missed measured ones by 0.5 eV on average, and was about as often too wide as too narrow."], "caution": "Some of these results are doubtful; see the notes after them.", "values": {"magnetic_order": "antiferromagnetic", "kind_of_order_is_decided_in_this_method": true, "net_moment_μB_per_formula_unit": 0.0, "site_moments_μB": {"Mn": [3.26, -3.26], "O3": [0.03, -0.03]}, "list_of_orders": [{"order": "the ground state's order (spins opposed in all of the Mn–Mn pairs at 3.89 Å and all at 7.99 Å)", "energy_meV_per_magnetic_atom": -1.9}, {"order": "spins opposed in half of the Mn–Mn pairs at 3.89 Å and all at 7.99 Å", "energy_meV_per_magnetic_atom": -1.7}, {"order": "parallel spins", "energy_meV_per_magnetic_atom": 0}, {"order": "spins opposed in half of the Mn–Mn pairs at 3.89 Å and none at 7.99 Å", "energy_meV_per_magnetic_atom": 0.8}]}, "structure": {"cell": {"a": 16.329, "b": 5.498, "c": 5.355}, "sites": [["Sr", "8c", 0.1121, 0.0135, 0], ["Mn", "4a", 0, 0, 0.4973], ["Ga", "4b", 0.25, 0.5695, 0.04], ["O", "4b", 0.25, 0.6222, 0.3882], ["O", "8c", 0.0049, 0.7484, 0.2483], ["O", "8c", 0.1457, 0.0422, 0.4804]], "relaxed_in": "r²SCAN+U (U = 1.7 eV on Mn)", "starting_structure": "a calculated one from the Materials Project"}, "ground_state": {"method": "r²SCAN+U", "program": "dft", "energy_above_hull_meV_per_atom": 0}, "notes_on_the_results": {"notes": ["By their coarse meshes of k-points, the list's energies can be several meV off.", "The crystal's relaxation began in space group C2 with 18 atoms in the primitive cell, and ended within 0.03 Å of the higher symmetry of space group Ima2.", "Spins are opposed in all of the Mn–Mn pairs at 3.84 Å and in none at 5.35 Å. The spins form alternating (110) layers, 2.6 Å apart. The pairs that O bridges at over 140° are Mn–O–Mn at 3.84 Å (175°), all opposed.", "This is the lowest state found from eight collinear starts. The list's distances and energies, per Mn, are from rougher runs with fewer k-points, on the structure relaxed from parallel spins. With the two compared states relaxed and with the full k-points, this state lies 26 meV per Mn below parallel spins. The list leaves out further states, from +1.3 up. In the list, the state at 0 is a metal.", "This order ends lower than in the list, after a relaxation that strains the crystal by up to 2.2% and shifts atoms by up to 0.06 Å.", "The electrons with a U may settle in several states, and this is the lowest that a search found in this cell."]}}